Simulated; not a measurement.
{"material": "amorphous SiO₂/largely crystalline HfO₂ with an oxide layer of 75% P and 25% Pr", "family": "dipole layers between amorphous silica and largely crystalline hafnia", "design": {"dopant": "P", "codopant": "Pr", "share": 25}, "added_cations_1e14_per_cm2": {"P": 5.44, "Pr": 1.81}, "method": "Learned potentials made this structure. NEP89 quenched the two films, and PET-MAD relaxed them, and then, with every mass set to 25 u, melted the middle of the stack at 5000 K, held it at 3200 K for 4.5 ps, cooled it to 1400 K in 9 ps and then to 100 K, and relaxed it. r²SCAN in our DFT code at 500 eV (PAW, Γ point, dipole correction) then relaxed it for up to 12 steps, towards 0.12 eV/Å. Atoms tagged 0 stayed where the potentials put them, and those tagged 2 moved as one body. The undoped stacks' and crystalline oxides' values were calculated beforehand in our DFT code, with the same PAW files. A threshold shift is the vacuum step of a blank, which is the same stack with a layer of HfO₂, less this stack's. The learned potential is poor for open 4f shells, so it melted La in place of Pr, and only the DFT relaxation tells the two apart. There Pr is trivalent, with its 4f electrons held in the core, so their levels are left out of the gap. In trials with P alone, no chain of bonds joined the silica to the hafnia in 3 of 16 cells. The shift of such a cell is that of two separate faces with the oxide between them, and not of a bonded gate stack.", "check_against_measurements": "This method missed its check: for six elements, differences between mean shifts were 0.32 V off, where 0.25 was allowed and predicting no change gives 0.44. That supports a large change's direction, and not its size. The other quantities are unchecked. No measured shift was compared for P. No measured shift was compared for Pr.", "limits": "There is no silicon channel, gate metal or fixed charge, and the layer was put at the interface by hand. The potentials have no explicit long-range electrostatics. PET-MAD's energies favour large dipoles more than r²SCAN's do, so it probably exaggerates differences between layers. The slab's free faces can set its gap. The melt's height is fixed by an assumed volume for each oxide, which the added thickness mostly repeats.", "note": "This is one small glass. Its step scatters from glass to glass by 0.6 to 1.2 V, depending on the layer, so only the mean of many is a prediction. A state's shares are as our DFT code divides it among the atoms, and another division would give other shares.", "caution": "Some of these results are doubtful; see the notes after them.", "zero_of_the_shifts": "The blank only adds HfO₂ to HfO₂, which should shift nothing, yet its vacuum step lies 0.26 ± 0.05 V from that of the stack with no layer, for an unknown cause. So the zero of these shifts is unsure by about that much, and those from the blank were mostly more negative than the measured ones.", "threshold_shift_of_all_cells_V": {"mean": -0.481, "standard_error": 0.098, "cells": 127, "mean_from_the_stack_with_no_layer": -0.208}, "r2SCAN": {"vacuum_step_hafnia_less_silica_eV": -1.313, "slab_gap_eV": 3.909, "highest_filled_state_shares": {"O": 0.95, "Si": 0.0, "Hf": 0.04, "P": 0.01, "Pr": 0.0}, "lowest_empty_state_shares": {"O": 0.41, "Si": 0.0, "Hf": 0.59, "P": 0.0, "Pr": 0.0}, "threshold_shift_V": -0.207, "largest_force_left_eV_per_angstrom": 0.11, "dopants": {"P": {"effective_coordination_number": 3.93, "oxygen_bond_angstrom": 1.534, "share_of_its_oxygens_on_Si": 0.14, "share_of_its_oxygens_on_Hf": 0.5}, "Pr": {"effective_coordination_number": 5.14, "oxygen_bond_angstrom": 2.348, "share_of_its_oxygens_on_Si": 0.1, "share_of_its_oxygens_on_Hf": 0.3}}, "Si_O_Si_bridges": 46, "oxygens_on_one_Si": 4, "O_O_bonds": 0}, "structure_from_the_learned_potentials": {"cell_angstrom": [10.5, 10.5, 30.0], "elements": "O Si O Si O O O Si O O Si Si O O Si Si O Si O Si O O O O O O Si O O Si Si O Si O O O O O O O O O Si O Si Si Si Si O O O O O O O O Si Si O O O O Si Si O O Si O O O O Si O O Hf O Hf O O O O O O O Hf Hf O Hf O O O O O O O O O O O Hf O Hf O O O Hf Hf O Hf O Hf O O O O Hf O O O O O Hf Hf Hf O Hf O Hf O O O O O Hf Hf O Hf Hf Hf O Hf O Hf O P P O P O O O O Pr O O O O P Pr O P O O O O P O O O O", "tags": "10011010111001110001011000111001110010000001100101111000100010110011111012112111111111122212211122222221211122212221212122211111222121122221112211111111111111111111111111", "positions_angstrom": [[5.867, 1.66, 12.16], [8.084, 5.656, 6.555], [2.458, 1.23, 7.751], [9.947, 2.075, 13.192], [4.016, 6.058, 9.881], [4.621, 7.228, 5.46], [2.269, 2.896, 9.923], [8.967, 0.831, 7.139], [3.87, 7.37, 12.137], [5.721, 8.179, 10.316], [1.955, 1.828, 11.145], [7.81, 8.662, 6.756], [7.625, 8.585, 8.39], [8.297, 6.966, 10.582], [3.08, 6.264, 11.223], [6.634, 9.23, 9.522], [8.011, 5.58, 8.183], [2.859, 3.557, 5.722], [8.404, 7.239, 6.228], [8.018, 7.27, 12.175], [5.014, 1.647, 7.198], [8.435, 8.76, 12.654], [9.152, 3.394, 12.724], [6.356, 9.006, 6.124], [0.539, 3.223, 7.92], [4.599, 8.04, 7.923], [6.538, 2.478, 10.953], [9.312, 4.623, 10.312], [6.442, 7.24, 12.567], [5.016, 5.669, 5.874], [3.93, 6.607, 8.35], [7.4, 10.136, 10.674], [1.241, 7.382, 9.181], [2.777, 5.005, 12.144], [9.648, 1.973, 6.191], [4.716, 5.544, 7.452], [1.277, 0.664, 10.314], [10.43, 6.488, 8.907], [6.643, 5.344, 5.79], [5.637, 10.237, 8.713], [2.336, 6.854, 8.107], [2.965, 3.714, 7.334], [6.07, 1.26, 8.345], [8.147, 2.194, 10.667], [5.256, 8.114, 11.872], [10.417, 3.417, 6.401], [4.815, 8.59, 6.394], [8.67, 10.051, 11.729], [9.85, 0.458, 8.434], [9.86, 9.642, 10.766], [5.017, 9.661, 12.314], [0.927, 2.233, 12.42], [1.74, 7.038, 10.681], [3.967, 4.629, 5.127], [7.546, 1.38, 7.698], [0.984, 8.976, 8.999], [4.646, 0.693, 12.577], [3.644, 0.997, 6.609], [3.87, 9.921, 6.179], [9.304, 4.615, 6.17], [3.312, 1.31, 11.875], [1.226, 3.705, 5.418], [8.986, 5.975, 9.457], [8.481, 3.692, 11.295], [8.76, 9.914, 6.352], [3.258, 1.998, 5.362], [0.219, 10.235, 9.566], [4.414, 7.764, 15.762], [5.758, 2.259, 9.576], [6.86, 4.034, 11.417], [9.994, 2.195, 14.862], [2.073, 2.758, 8.286], [0.208, 7.407, 14.383], [3.289, 9.071, 23.051], [8.662, 3.764, 19.368], [8.589, 7.805, 21.343], [1.537, 7.957, 23.337], [9.738, 7.253, 19.193], [2.041, 2.498, 21.08], [3.383, 1.427, 18.849], [10.309, 10.429, 19.214], [1.958, 5.469, 20.883], [4.826, 2.622, 21.195], [3.354, 4.172, 18.738], [3.279, 0.772, 20.792], [2.946, 7.411, 20.254], [5.146, 0.168, 20.999], [10.288, 0.044, 24.439], [8.536, 4.142, 24.865], [5.035, 4.141, 24.873], [6.772, 7.636, 16.735], [8.539, 1.336, 24.814], [1.539, 9.396, 24.863], [5.108, 7.758, 21.078], [8.935, 6.204, 12.974], [2.224, 6.773, 18.57], [10.286, 9.072, 23.05], [8.536, 9.394, 24.865], [5.037, 6.584, 24.816], [3.288, 5.291, 24.441], [10.284, 1.294, 22.855], [3.289, 0.041, 24.442], [1.534, 6.586, 24.808], [8.438, 2.535, 21.052], [1.533, 1.337, 24.812], [8.865, 9.011, 19.797], [10.444, 6.167, 20.736], [6.723, 2.901, 19.143], [6.787, 0.042, 24.442], [3.29, 3.822, 23.05], [8.535, 2.706, 23.339], [3.256, 9.398, 19.977], [6.783, 3.823, 23.052], [3.289, 1.295, 22.859], [5.038, 9.393, 24.869], [3.264, 4.02, 20.718], [6.782, 6.545, 22.86], [9.143, 9.125, 17.534], [6.785, 9.073, 23.049], [0.029, 4.55, 19.315], [10.287, 6.544, 22.855], [8.536, 7.957, 23.339], [6.786, 5.291, 24.443], [1.489, 5.064, 17.73], [5.281, 5.192, 20.183], [8.632, 6.823, 17.385], [7.603, 5.288, 18.378], [5.536, 9.222, 19.585], [1.54, 4.144, 24.865], [3.288, 6.545, 22.858], [5.04, 1.336, 24.818], [8.515, 5.225, 20.853], [8.538, 6.583, 24.809], [5.393, 4.273, 18.318], [6.847, 6.415, 20.712], [10.288, 3.82, 23.05], [5.037, 7.955, 23.34], [1.539, 2.706, 23.338], [10.288, 5.292, 24.438], [0.018, 6.176, 17.04], [6.677, 1.606, 20.713], [7.14, 7.893, 19.318], [5.036, 2.705, 23.342], [6.786, 1.297, 22.858], [10.415, 10.029, 17.73], [9.745, 6.228, 14.354], [9.143, 0.738, 12.755], [10.166, 2.348, 16.437], [4.893, 2.554, 17.177], [10.327, 0.797, 16.786], [4.506, 0.805, 14.21], [7.381, 10.358, 19.962], [2.176, 4.203, 14.179], [5.44, 0.248, 18.142], [0.913, 3.151, 16.73], [3.613, 0.476, 16.529], [5.2, 5.725, 17.005], [5.299, 7.283, 16.881], [2.035, 7.82, 15.858], [9.012, 2.851, 17.28], [3.157, 0.676, 15.008], [4.732, 7.868, 18.235], [1.193, 9.358, 17.379], [2.458, 1.986, 14.873], [0.008, 4.92, 14.384], [4.369, 1.226, 17.69], [2.41, 9.938, 14.646], [2.457, 5.448, 16.027], [1.261, 7.866, 21.176], [8.615, 6.342, 15.393]]}, "structure_after_r2SCAN": {"cell_angstrom": [10.5, 10.5, 30.0], "elements": "O Si O Si O O O Si O O Si Si O O Si Si O Si O Si O O O O O O Si O O Si Si O Si O O O O O O O O O Si O Si Si Si Si O O O O O O O O Si Si O O O O Si Si O O Si O O O O Si O O Hf O Hf O O O O O O O Hf Hf O Hf O O O O O O O O O O O Hf O Hf O O O Hf Hf O Hf O Hf O O O O Hf O O O O O Hf Hf Hf O Hf O Hf O O O O O Hf Hf O Hf Hf Hf O Hf O Hf O P P O P O O O O Pr O O O O P Pr O P O O O O P O O O O", "tags": "10011010111001110001011000111001110010000001100101111000100010110011111012112111111111122212211122222221211122212221212122211111222121122221112211111111111111111111111111", "positions_angstrom": [[5.952, 1.643, 12.079], [8.084, 5.656, 6.555], [2.458, 1.23, 7.751], [10.008, 2.075, 13.101], [4.045, 6.075, 9.872], [4.621, 7.228, 5.46], [2.304, 2.9, 9.906], [8.967, 0.831, 7.139], [3.897, 7.359, 12.135], [5.747, 8.17, 10.314], [2.016, 1.807, 11.098], [7.81, 8.662, 6.756], [7.625, 8.585, 8.39], [8.278, 6.985, 10.531], [3.101, 6.273, 11.199], [6.642, 9.233, 9.52], [8.011, 5.58, 8.183], [2.859, 3.557, 5.722], [8.404, 7.239, 6.228], [8.045, 7.263, 12.13], [5.014, 1.647, 7.198], [8.433, 8.756, 12.628], [9.197, 3.378, 12.65], [6.356, 9.006, 6.124], [0.539, 3.223, 7.92], [4.599, 8.04, 7.923], [6.579, 2.509, 10.89], [9.35, 4.641, 10.281], [6.478, 7.19, 12.551], [5.016, 5.669, 5.874], [3.93, 6.607, 8.35], [7.424, 10.148, 10.649], [1.241, 7.384, 9.18], [2.824, 4.97, 12.05], [9.648, 1.973, 6.191], [4.716, 5.544, 7.452], [1.3, 0.664, 10.277], [10.43, 6.488, 8.907], [6.643, 5.344, 5.79], [5.637, 10.237, 8.713], [2.336, 6.854, 8.107], [2.965, 3.714, 7.334], [6.07, 1.26, 8.345], [8.18, 2.222, 10.576], [5.297, 8.084, 11.873], [10.417, 3.417, 6.401], [4.815, 8.59, 6.394], [8.687, 10.042, 11.707], [9.85, 0.458, 8.434], [9.883, 9.631, 10.758], [5.088, 9.638, 12.307], [0.99, 2.23, 12.352], [1.762, 7.055, 10.676], [3.967, 4.629, 5.127], [7.546, 1.38, 7.698], [0.984, 8.976, 8.999], [4.735, 0.681, 12.494], [3.644, 0.997, 6.609], [3.87, 9.921, 6.179], [9.304, 4.615, 6.17], [3.384, 1.261, 11.787], [1.226, 3.705, 5.418], [8.988, 5.986, 9.442], [8.516, 3.699, 11.24], [8.76, 9.914, 6.352], [3.258, 1.998, 5.362], [0.227, 10.236, 9.557], [4.636, 7.885, 15.555], [5.757, 2.295, 9.541], [6.902, 4.05, 11.382], [10.108, 2.229, 14.75], [2.073, 2.758, 8.286], [0.454, 7.378, 14.077], [3.613, 9.162, 22.756], [8.95, 3.876, 19.135], [8.871, 7.908, 21.062], [1.86, 8.048, 23.042], [10.065, 7.374, 18.953], [2.351, 2.583, 20.802], [3.759, 1.584, 18.652], [10.707, 10.487, 19.003], [2.289, 5.558, 20.56], [5.155, 2.726, 20.927], [3.655, 4.279, 18.439], [3.586, 0.829, 20.532], [3.294, 7.498, 19.915], [5.465, 0.26, 20.698], [10.611, 0.135, 24.144], [8.86, 4.232, 24.57], [5.359, 4.232, 24.578], [7.025, 7.808, 16.472], [8.862, 1.426, 24.519], [1.863, 9.486, 24.568], [5.464, 7.864, 20.781], [9.052, 6.207, 12.827], [2.517, 6.885, 18.254], [10.61, 9.162, 22.755], [8.86, 9.484, 24.57], [5.36, 6.675, 24.521], [3.612, 5.382, 24.146], [10.608, 1.385, 22.56], [3.613, 0.131, 24.147], [1.858, 6.676, 24.513], [8.739, 2.634, 20.78], [1.857, 1.428, 24.517], [9.205, 9.142, 19.569], [10.779, 6.267, 20.462], [7.008, 3.018, 18.874], [7.111, 0.133, 24.147], [3.613, 3.912, 22.756], [8.859, 2.797, 23.044], [3.578, 9.492, 19.677], [7.107, 3.913, 22.757], [3.612, 1.385, 22.564], [5.361, 9.483, 24.574], [3.578, 4.09, 20.418], [7.105, 6.636, 22.565], [9.456, 9.268, 17.313], [7.108, 9.164, 22.754], [0.318, 4.646, 19.055], [10.61, 6.634, 22.56], [8.859, 8.048, 23.044], [7.109, 5.381, 24.148], [1.75, 5.165, 17.495], [5.574, 5.297, 19.878], [8.898, 6.99, 17.177], [7.888, 5.435, 18.174], [5.883, 9.326, 19.282], [1.864, 4.234, 24.57], [3.612, 6.636, 22.563], [5.364, 1.426, 24.523], [8.833, 5.333, 20.609], [8.862, 6.673, 24.514], [5.683, 4.377, 18.014], [7.175, 6.513, 20.392], [10.612, 3.91, 22.755], [5.361, 8.045, 23.046], [1.862, 2.796, 23.043], [10.612, 5.382, 24.144], [0.304, 6.322, 16.792], [6.976, 1.709, 20.422], [7.51, 8.011, 19.002], [5.36, 2.795, 23.047], [7.109, 1.387, 22.563], [10.772, 10.097, 17.516], [9.933, 6.259, 14.158], [9.185, 0.741, 12.707], [10.404, 2.404, 16.284], [5.175, 2.636, 16.868], [10.73, 0.892, 16.619], [4.644, 0.886, 14.115], [7.71, 10.474, 19.676], [2.227, 4.137, 14.05], [5.742, 0.338, 17.836], [1.112, 3.28, 16.503], [3.767, 0.559, 16.396], [5.527, 5.833, 16.708], [5.572, 7.396, 16.623], [2.244, 7.806, 15.599], [9.258, 2.846, 17.161], [3.292, 0.687, 14.882], [5.037, 7.916, 18.024], [1.501, 9.374, 17.129], [2.508, 1.94, 14.72], [0.094, 4.904, 14.244], [4.66, 1.328, 17.437], [2.619, 9.921, 14.49], [2.703, 5.477, 15.776], [1.611, 7.949, 20.878], [8.841, 6.493, 15.215]]}, "notes_on_the_results": {"known_limit": "Where our DFT code holds a lanthanide's 4f shell in the core, it uses pslibrary's PAW files with an added f projector. That projector was set by agreement with VASP, so a repeat in VASP isn't wholly independent. "}, "run_times": ["melt and quench of 2 cells with the learned potential PET-MAD, 64 runs (170 atoms): 2,153 to 7,219 s each on 4 vCPUs (AMD EPYC, Intel Xeon).", "r²SCAN relaxation in our DFT code, 128 runs (170 atoms): 154 to 1,458 s each on 16 vCPUs (AMD EPYC, Intel Xeon).", "HSE06 single point in our DFT code, 4 runs (170 atoms): 589 to 889 s each on 16 vCPUs (AMD EPYC, Intel Xeon)."]}